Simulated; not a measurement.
{"formula": "ZnTiNb2O8", "space_group": "P2", "property": "infrared spectrum", "method": {"name": "r²SCAN, from the harmonic vibrations at Γ and the Born charges", "program": "dft", "known_error": "In our tests of r²SCAN on 200 measured infrared and Raman lines of 41 crystals, half of the frequencies were within 1.6% and nine in ten within 7%, soft ones worst, but no intensity was compared with a measurement."}, "notes": ["By symmetry, the optical modes are 15A + 18B, seen in both Raman and infrared spectra.", "Only a few kinds of bond are examined in naming a mode's motion, so it may also stretch others.", "The lines are at their harmonic, transverse frequencies. Stability away from Γ wasn't calculated. Intensities are areas, averaged over directions and for a mole of the formula as it's written. A relative one has the largest as 100. Brackets give the direction of the field that is absorbed. Only the main shares of the kinetic energy are given.", "The remaining notes are on the crystal's structure and ground state.", "The gap in r²SCAN is typically 20 to 30% too narrow, by our tests."], "structure": {"cell": {"a": 4.699, "b": 5.687, "c": 4.958, "beta": 91.54}, "sites": [["Zn", "1a", 0, 0, 0], ["Ti", "1c", 0.5, 0.4727, 0], ["Nb", "1b", 0, 0.6172, 0.5], ["Nb", "1d", 0.5, 0.1098, 0.5], ["O", "2e", 0.2255, 0.9125, 0.3399], ["O", "2e", 0.2428, 0.6777, 0.8198], ["O", "2e", 0.2627, 0.4213, 0.3197], ["O", "2e", 0.291, 0.2021, 0.8141]], "relaxed_in": "r²SCAN", "starting_structure": "a calculated one from the Materials Project"}, "values": {"infrared_active_lines": 33, "strongest_line_cm-1": 526, "its_intensity_km_per_mol": 2940, "total_intensity_km_per_mol": 21740, "highest_polar_longitudinal_frequency_cm-1": 850, "lines": [{"frequency_cm-1": 68, "symmetry": "B (⊥ b)", "relative_intensity": 76, "raman_active": true, "kinetic_energy": "Nb 45%, Ti 32%"}, {"frequency_cm-1": 109, "symmetry": "A (∥ b)", "relative_intensity": 1, "raman_active": true, "kinetic_energy": "Zn 66%, Nb 23%"}, {"frequency_cm-1": 135, "symmetry": "B (⊥ b)", "relative_intensity": 8, "raman_active": true, "kinetic_energy": "Zn 55%, O 24%, Nb 18%"}, {"frequency_cm-1": 154, "symmetry": "B (⊥ b)", "relative_intensity": 66, "raman_active": true, "kinetic_energy": "O 47%, Nb 34%"}, {"frequency_cm-1": 182, "symmetry": "B (⊥ b)", "relative_intensity": 41, "raman_active": true, "kinetic_energy": "O 62%, Zn 19%"}, {"frequency_cm-1": 187, "symmetry": "A (∥ b)", "relative_intensity": 20, "raman_active": true, "kinetic_energy": "O 38%, Nb 26%, Ti 24%"}, {"frequency_cm-1": 194, "symmetry": "B (⊥ b)", "relative_intensity": 22, "raman_active": true, "kinetic_energy": "O 55%, Zn 33%"}, {"frequency_cm-1": 218, "symmetry": "B (⊥ b)", "relative_intensity": 4, "raman_active": true, "kinetic_energy": "O 53%, Nb 38%"}, {"frequency_cm-1": 235, "symmetry": "A (∥ b)", "relative_intensity": 4, "raman_active": true, "kinetic_energy": "O 53%, Nb 42%"}, {"frequency_cm-1": 237, "symmetry": "B (⊥ b)", "relative_intensity": 42, "raman_active": true, "kinetic_energy": "O 55%, Nb 37%"}, {"frequency_cm-1": 243, "symmetry": "B (⊥ b)", "relative_intensity": 2, "raman_active": true, "kinetic_energy": "O 33%, Nb 24%, Ti 22%"}, {"frequency_cm-1": 277, "symmetry": "A (∥ b)", "relative_intensity": 0, "raman_active": true, "kinetic_energy": "O 54%, Nb 33%"}, {"frequency_cm-1": 315, "symmetry": "B (⊥ b)", "relative_intensity": 1, "raman_active": true, "kinetic_energy": "O 90%"}, {"frequency_cm-1": 318, "symmetry": "A (∥ b)", "relative_intensity": 45, "raman_active": true, "kinetic_energy": "O 79%"}, {"frequency_cm-1": 338, "symmetry": "B (⊥ b)", "relative_intensity": 24, "raman_active": true, "kinetic_energy": "O 42%, Ti 34%, Nb 18%"}, {"frequency_cm-1": 345, "symmetry": "A (∥ b)", "relative_intensity": 7, "raman_active": true, "kinetic_energy": "O 84%"}, {"frequency_cm-1": 368, "symmetry": "B (⊥ b)", "relative_intensity": 47, "raman_active": true, "kinetic_energy": "O 82%"}, {"frequency_cm-1": 378, "symmetry": "A (∥ b)", "relative_intensity": 15, "raman_active": true, "kinetic_energy": "O 90%"}, {"frequency_cm-1": 407, "symmetry": "B (⊥ b)", "relative_intensity": 46, "raman_active": true, "kinetic_energy": "O 89%"}, {"frequency_cm-1": 419, "symmetry": "A (∥ b)", "relative_intensity": 13, "raman_active": true, "kinetic_energy": "O 98%"}, {"frequency_cm-1": 425, "symmetry": "A (∥ b)", "relative_intensity": 10, "raman_active": true, "kinetic_energy": "O 96%"}, {"frequency_cm-1": 440, "symmetry": "B (⊥ b)", "relative_intensity": 1, "raman_active": true, "kinetic_energy": "O 78%"}, {"frequency_cm-1": 460, "symmetry": "B (⊥ b)", "relative_intensity": 37, "raman_active": true, "kinetic_energy": "O 92%", "motion": "stretches Ti–O and Nb–O"}, {"frequency_cm-1": 462, "symmetry": "A (∥ b)", "relative_intensity": 26, "raman_active": true, "kinetic_energy": "O 90%"}, {"frequency_cm-1": 488, "symmetry": "B (⊥ b)", "relative_intensity": 23, "raman_active": true, "kinetic_energy": "O 87%"}, {"frequency_cm-1": 526, "symmetry": "B (⊥ b)", "relative_intensity": 100, "raman_active": true, "kinetic_energy": "O 64%, Nb 20%", "motion": "stretches Nb–O"}, {"frequency_cm-1": 559, "symmetry": "A (∥ b)", "relative_intensity": 9, "raman_active": true, "kinetic_energy": "O 98%"}, {"frequency_cm-1": 572, "symmetry": "A (∥ b)", "relative_intensity": 2, "raman_active": true, "kinetic_energy": "O 96%", "motion": "stretches Nb–O"}, {"frequency_cm-1": 624, "symmetry": "B (⊥ b)", "relative_intensity": 6, "raman_active": true, "kinetic_energy": "O 90%", "motion": "stretches Nb–O"}, {"frequency_cm-1": 625, "symmetry": "A (∥ b)", "relative_intensity": 20, "raman_active": true, "kinetic_energy": "O 90%", "motion": "stretches Nb–O"}, {"frequency_cm-1": 678, "symmetry": "B (⊥ b)", "relative_intensity": 12, "raman_active": true, "kinetic_energy": "O 82%, Nb 16%", "motion": "stretches Nb–O"}, {"frequency_cm-1": 754, "symmetry": "A (∥ b)", "relative_intensity": 7, "raman_active": true, "kinetic_energy": "O 100%", "motion": "stretches Nb–O"}, {"frequency_cm-1": 850, "symmetry": "A (∥ b)", "relative_intensity": 0, "raman_active": true, "kinetic_energy": "O 97%", "motion": "stretches Nb–O"}]}, "ground_state": {"method": "r²SCAN", "program": "dft", "energy_above_hull_meV_per_atom": 23, "magnetic_order": "none"}, "notes_on_the_results": {"notes": ["The Born charges, as means over directions and each element's atoms, are 2.73 for Zn, 6.21 for Ti, 6.86 for Nb and −2.83 for O. A line's dipole needn't follow from the mean Born charges, since their principal values run from 5.00 to 7.93 for Ti, from 6.01 to 9.20 for Nb and from −5.90 to −1.17 for O."]}, "run_times": {"this_property": ["r²SCAN DFPT Γ-point phonons, permittivity and Born charges with their ground state (12 atoms, 72 k-points, further k-points of its own for the field's response): 49 s on 4 vCPUs (AMD EPYC 9R45).", "r²SCAN DFPT Γ-point phonons with their ground state (12 atoms, 256 k-points): 62 s on 16 vCPUs (Intel Xeon).", "Together these used 20 vCPU-minutes."]}}